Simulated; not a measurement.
{"property": "XPS core-level shifts at a defect", "host": "monoclinic ZrO₂", "formula": "ZrO2", "space_group": "P2_1/c", "defect": "Ga on a site of Zr next to Hf on a site of Zr", "symbol": "Ga_Zr–Hf_Zr(-1)", "charge": -1, "series": ["Core-level shifts of Ga in monoclinic ZrO₂", "Core-level shifts of Hf in monoclinic ZrO₂", "Core-level shifts of the host's atoms around a guest on a site of Zr next to Hf on a site of Zr in monoclinic ZrO₂"], "method": "Every value is calculated by DFT, and not measured, in the plane-wave PAW program VASP 6.6.1. The cell has 144 sites, on a lattice from r²SCAN in our DFT code, with one mean-value k-point, a cutoff of 410 eV, a finer grid for the density than usual and the PAW files Ga_d_GW, Hf_sv_GW, O and Zr_sv. The start is the lowest state of this charge in an earlier search of many sites, shapes and spins, in r²SCAN and HSE06. Its relaxation is in the meta-GGA r²SCAN, as a closed shell. That state's bonds, charges and core levels are used to choose at most three atoms, within 5.5 Å of the defect. On that structure, r²SCAN, the screened hybrid HSE06 and the GGA PBEsol give each one's binding energy as the difference of two total energies (ΔSCF), without and with a whole core hole. Its electron leaves the cell, the valence electrons relax, and the atoms and the other core electrons are held. The hole has no spin, and there is no spin–orbit coupling. Such an energy holds a constant of the PAW file, so only its shift is given, from a reference in the same supercell. Our own code aligns each cell with the perfect one by its far atoms' core levels, and takes out the potential of a charged defect's images, as Kumagai and Oba's point charges (Phys. Rev. B 89, 195205) in the crystal's calculated static permittivity. Bader charges are from critic2, with the smooth valence density summed in the whole density's basins, so they can differ from all-electron ones. The warm-ups start from neutral atoms' density, which in a charged cell draws a harmless warning from VASP's mixer (BRMIX).", "definitions": "A positive shift is to a higher binding energy. It's that between two peaks of one sample, with one Fermi level, in the limit of few defects. A defect that moves the Fermi level also moves all the peaks together, which isn't counted. A charged defect's own potential is counted, with no screening by free carriers or by a nearby defect of the other sign. The initial-state part is from the Kohn–Sham core level in the ground state, and the screening part is the rest, which is negative where the electrons screen the hole better than at the reference. The final state is the one that an SCF with a closed shell reached, and there are no satellites, widths or intensities. Few atoms lie beside a dilute defect, so a shift doesn't show that its peak could be seen. A small v is a vacancy.", "lab_check": "This method missed its lab check, whose mark was a mean miss of 25%. On 36 shifts of a host's atom with one or two known bonds changed, r²SCAN's mean miss was 0.63 eV, or 56% of the measured shifts' mean size (59% in HSE06 and 52% in PBEsol). Of the 34 that were measured at 0.3 eV or more, it gave 33 the right sign and 1 almost no shift, but it gave the smaller shift of Si–H in silicon the wrong sign. All are lines of O, C, Si, Ge or As, so no metal's line was checked, and none was measured at a lone defect in a bulk crystal. They are of the same bond at a surface, at an interface or in a film, where its strain, screening and charge differ. Our shift was too large in 13 of the 14 where our defect was charged (mostly O–H), and too small in 15 of the 22 where it was neutral. On 6 shifts between two forms of a guest, mostly in heavily doped or implanted samples, r²SCAN's mean miss was 2.55 eV (89%), with every sign right. Most of that miss is from two shifts in SiO₂ between forms of opposite charge, which it made about 2.5 times too large.", "known_error": "In our tests in r²SCAN, a cell about twice as large moved 35 shifts at 16 charged defects by a mean 0.02 eV (1.5% of their mean size) and at most 0.08, and 12 shifts at 6 neutral ones by a mean 0.04 eV (6%) and at most 0.15, at a deep defect in silicon. A cutoff of 600 eV with harder PAW files for the light elements moved 20 shifts by a mean 0.01 eV (0.7%). Like atoms' core levels in the perfect cells differ by up to 0.04 eV, and mostly by under 0.01, so a shift of under 0.1 eV means little. Searching 61 defects again, with three times the random moves, found a lower state at 7 of their 183 stable charges (4%).", "notes": ["In our tests on a few gas molecules, this PAW file for Hf, with its frozen core, made Hf 4f shifts from the HfO₂ molecule's line about 0.3 eV (19%) larger than all-electron ΔSCF's in PySCF."], "lines": [{"line": "Ga 2p", "atom": "Ga1", "which": "the defect's own Ga", "neighbours_in_r²SCAN": "6 O at 1.92 to 2.24 Å", "Bader_charge_in_r²SCAN_e": 1.99, "against": "the line of Ga_Zr(-1) in the same crystal", "shift_eV": {"r²SCAN": 0.01, "HSE06": 0.01, "PBEsol": 0.01}, "agreement_between_methods": "The three methods agree that it's within 0.1 eV of zero. They span 0.00 eV.", "parts_in_r²SCAN_eV": {"initial_state": 0.01, "screening": 0.0}, "alignment_and_images_included_in_r²SCAN_eV": 0.0, "reference_sites_in_r²SCAN": [{"neighbours": "6 O at 1.93 to 2.25 Å", "Bader_charge_e": 1.99}]}, {"line": "Hf 4f", "atom": "Hf2", "which": "the defect's own Hf", "neighbours_in_r²SCAN": "7 O at 2.04 to 2.25 Å", "Bader_charge_in_r²SCAN_e": 2.65, "against": "the line of Hf_Zr(0) in the same crystal", "shift_eV": {"r²SCAN": -0.26, "HSE06": -0.27, "PBEsol": -0.25}, "agreement_between_methods": "The three methods agree on the sign. They span 0.02 eV, or 8% of their mean size.", "parts_in_r²SCAN_eV": {"initial_state": -0.26, "screening": 0.0}, "alignment_and_images_included_in_r²SCAN_eV": -0.24, "reference_sites_in_r²SCAN": [{"neighbours": "7 O at 2.04 to 2.25 Å", "Bader_charge_e": 2.66}]}, {"line": "O 1s", "atom": "O5", "which": "the O whose bonds the defect changes most, or one of several such, which is on or near a site of its own, 2.0 Å from the nearest part of the defect", "neighbours_in_r²SCAN": "1 Zr at 2.02 Å, 1 Hf at 2.04 Å and 1 Ga at 2.05 Å", "Bader_charge_in_r²SCAN_e": -1.29, "against": "the line of O on the same kind of site in the perfect crystal", "shift_eV": {"r²SCAN": -0.32, "HSE06": -0.36, "PBEsol": -0.31}, "shift_from_the_mean_line_of_all_its_sites_eV": {"r²SCAN": -0.55, "HSE06": -0.61, "PBEsol": -0.54}, "agreement_between_methods": "The three methods agree on the sign. They span 0.05 eV, or 15% of their mean size.", "parts_in_r²SCAN_eV": {"initial_state": -0.37, "screening": 0.05}, "alignment_and_images_included_in_r²SCAN_eV": -0.24, "reference_sites_in_r²SCAN": [{"share": 0.5, "neighbours": "4 Zr at 2.15 to 2.27 Å", "Bader_charge_e": -1.36, "shift_from_the_mean_eV": 0.22}, {"is_this_atom's": true, "share": 0.5, "neighbours": "3 Zr at 2.05 to 2.16 Å", "Bader_charge_e": -1.3, "shift_from_the_mean_eV": -0.22}]}], "structure_in_r²SCAN": {"shape": "One Ga lies on a 7-fold site of Zr, with 6 O at 1.92 to 2.24 Å. One Hf lies on a 7-fold site of Zr, with 7 O at 2.04 to 2.25 Å. Those two atoms are 3.17 Å apart.", "largest_force_eV_per_Å": 0.02, "triplet_above_the_closed_shell_at_this_structure_and_k_point_eV": 4.21, "nearest_and_most_shifted_atoms": {"columns": "atom, x, y and z (Å from the defect's middle), Bader charge (e), and initial-state shift (eV; Ga 2p, Hf 4f, O 1s and Zr 3d) from its own site in the perfect crystal, or for one of the defect's own atoms from its reference", "rows": ["Ga1 1.184 -0.187 1.041 +1.99 +0.01", "Hf2 -1.184 0.187 -1.041 +2.65 -0.26", "O3 -0.416 0.862 0.833 -1.29 -0.27", "O4 0.212 -1.685 1.885 -1.30 -0.24", "O5 0.512 -0.904 -0.757 -1.29 -0.37", "O6 0.010 1.676 -1.782 -1.30 -0.22", "O7 1.958 1.063 2.498 -1.34 -0.25", "O8 2.792 -1.301 0.266 -1.35 -0.36", "O9 -1.835 -1.307 -2.436 -1.36 -0.14", "O10 -2.748 1.297 -0.063 -1.36 -0.14", "O11 2.390 1.328 -0.082 -1.34 -0.31", "O12 -2.258 -1.358 0.179 -1.36 -0.13", "O13 -2.318 1.223 -2.678 -1.37 -0.16", "O14 2.601 -1.477 2.988 -1.31 -0.73", "Zr15 1.707 -2.398 -1.417 +2.66 -0.22", "Zr16 -1.590 2.334 1.577 +2.66 -0.22", "Zr17 0.911 -2.391 3.791 +2.66 -0.34", "Zr18 3.107 0.131 4.187 +2.66 -0.31"]}, "references": {"Ga_Zr(-1)": "One Ga lies on a 7-fold site of Zr, with 6 O at 1.93 to 2.25 Å.", "Hf_Zr(0)": "One Hf lies on a 7-fold site of Zr, with 7 O at 2.04 to 2.25 Å."}, "primitive_cell_Å": ["5.1534 0.0000 -0.0098", "0.0000 5.2249 0.0000", "-0.8617 0.0000 5.2606"], "supercell_matrix": [[-1, -2, -1], [1, -2, 1], [-2, 1, 1]], "nearest_image_Å": 12.5}, "run_times": ["r²SCAN relaxation in VASP, with core levels and a triplet's single point, 3 runs (144 atoms): 1,175 to 1,316 s each on 16 vCPUs (AMD EPYC).", "r²SCAN relaxation of the perfect cell in VASP, with core levels (144 atoms): 244 s on 16 vCPUs (Intel Xeon).", "r²SCAN single point in VASP, and its Bader charges in critic2, 4 runs (144 atoms): 414 to 491 s each on 16 vCPUs (AMD EPYC, Intel Xeon).", "r²SCAN single points without a core hole and with each, in VASP, from a semilocal warm-up, 4 runs (144 atoms): 432 to 1,092 s each on 16 vCPUs (AMD EPYC, Intel Xeon).", "HSE06 single point without a core hole, in VASP, from a semilocal warm-up, 4 runs (144 atoms): 681 to 1,337 s each on 16 vCPUs (AMD EPYC, Intel Xeon).", "HSE06 single point with a core hole, in VASP, from a semilocal warm-up, 7 runs (144 atoms): 877 to 1,779 s each on 16 vCPUs (AMD EPYC, Intel Xeon).", "PBEsol single points without a core hole and with each, in VASP, from a semilocal warm-up, 4 runs (144 atoms): 292 to 553 s each on 16 vCPUs (AMD EPYC).", "PBEsol single point without a core hole, in VASP, from a semilocal warm-up (144 atoms): 203 s on 16 vCPUs (AMD EPYC)."]}